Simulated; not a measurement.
{"formula": "Be2Ge2AsP3", "space_group": "C2", "property": "barrier to an ion's migration", "of": {"ion": "Be", "charge": 2, "mechanism": "vacancy", "path": "the easiest that leads in all three directions"}, "method": {"name": "r²SCAN in a supercell, on paths from nudged elastic bands in the learned potential PET-MAD", "program": "The DFT code, with UPET 0.3.1 and ASE 3.30 for the paths", "known_error": "For doubly charged ions in crystals without moments we have compared only four barriers with measurements, which plain r²SCAN missed by 0.1 to 0.3 eV, three of them too low."}, "notes": ["The barrier is the least energy, above the lowest form of one isolated vacancy, at which the hops that were found join into one network in three directions. The energy to make the vacancy, its binding to other defects, and zero-point motion are left out.", "The potential's own values and the size corrections come from structures that the learned potential PET-MAD relaxed and DFT didn't. The potential was trained on r²SCAN, and has no notion of charge.", "Each energy has its own size correction, for the strain between the defect and its periodic copies, which the potential finds in a cell of 288 atoms. By a sum over point charges, the charge's interaction with its copies makes the barrier too high by about 0.7 eV divided by the static permittivity, which wasn't calculated.", "The search follows a limited number of forms and hops, and can miss a lower path.", "Fixed settings of the search for hops, unless a run says otherwise: BFGS relaxes the defect's forms to 0.015 eV/Å or for 150 steps, whichever comes first. A band starts with 5 to 9 images between its ends, and has springs of 1 eV/Å² and the improved tangent. FIRE moves it to 0.3 eV/Å or for 25 steps, and then, with its top image climbing and looser limits for the others, to 0.04 eV/Å or for 80 steps. A band that passes a resting place is split there. A top image that hasn't settled is then moved on its own, by BFGS. A hop is given up if its ends relax to other places, if over 0.12 eV/Å is left on its top image, or if an atom jumps over 2.2 Å between images. In a larger cell BFGS relaxes each form and saddle to 0.01 eV/Å or for 110 steps, with a saddle kept from moving along its band. Any band still running 120 minutes into the search is stopped, and so is any relaxation at 180 minutes.", "Fixed settings of DFT's correction of a hop: it takes up to 10 quasi-Newton steps, which start from the potential's force constants and move no atom over 0.2 Å. They end once the next is predicted to change the energy by under 0.02 eV, or 0.06 after the last that is allowed, and that change is added. A saddle whose first forces reach 0.15 eV/Å (rms) is also tested by a step off it."], "structure": {"cell": {"a": 11.728, "b": 5.24, "c": 5.245, "beta": 116.52}, "sites": [["Be", "4c", 0.1283, 0, 0.87], ["Ge", "4c", 0.1265, 0.5129, 0.3815], ["As", "2a", 0, 0.2268, 0], ["P", "2b", 0, 0.7833, 0.5], ["P", "4c", 0.25, 0.2571, 0.7737]], "relaxed_in": "r²SCAN", "starting_structure": "a calculated one from the Open Quantum Materials Database"}, "values": {"barrier_in_all_three_directions_eV": 2.29, "hops_calculated_in_DFT": [{"between": "two Be sites", "length_Å": 3.7, "direction": "in the ac plane", "saddle_above_the_lowest_form_eV": 2.11}, {"between": "two Be sites", "length_Å": 3.66, "direction": "along ⟨121⟩", "saddle_above_the_lowest_form_eV": 2.13}, {"between": "two Be sites", "length_Å": 3.82, "direction": "along [1 0 −1]", "saddle_above_the_lowest_form_eV": 2.29}], "neighbours_of_the_moving_ion": {"at_the_limiting_saddle": "1 As at 2.13 Å and 4 P at 2.40 to 2.66 Å", "nearest_other_atom_there": "Ge at 2.84 Å", "nearest_As_there_had_they_not_moved": "1.85 Å", "nearest_As_when_it_is_on_its_lattice_site": "1 at 2.25 Å"}, "size_correction_in_the_barrier_eV": -0.06, "by_the_learned_potential_alone": {"barrier_in_all_three_directions_eV": 2.05, "energies_along_the_limiting_hop_without_size_correction_eV": [0.0, 0.36, 1.19, 1.86, 2.11, 1.82, 1.18, 0.23, 0.0], "limiting_hop_bows_by_Å": 0.7}}, "ground_state": {"method": "r²SCAN", "program": "dft", "energy_above_hull_meV_per_atom": 4, "magnetic_order": "none"}, "notes_on_the_results": {"notes": ["The supercell has 48 atoms and repeats every 9.8 Å, with the crystal's lattice held. The vacancy is made by removing Be²⁺, against a uniform background charge, so no polaron goes with it.", "On the potential's vacancy and saddle, r²SCAN found forces of 0.23 eV/Å (rms). Relaxing them in r²SCAN moved atoms by up to 0.27 Å. That took 1 step for the vacancy and 2 steps for the saddle.", "The easiest path, which crosses the crystal in the (2 0 −1) plane, takes 2.13 eV, by a calculation that rests partly on structures which only the potential relaxed.", "In the supercell the potential has 1.88 eV for the saddle that limits its own easiest path, and on the same structures, with no atom moved, a second potential, PET-OMat, has 1.64 eV.", "The remaining notes are on the crystal's structure and ground state.", "At its size, the gap in r²SCAN is typically 20 to 40% too narrow, by our tests, and can be under half the real one."]}, "run_times": {"this_property": ["The learned potential PET-MAD, relaxations and nudged elastic bands for a vacancy's hops (47 atoms, at least 5 paths, minima and saddles relaxed again with 287 atoms): 3.5 min on 16 vCPUs (AMD EPYC).", "The learned potential PET-MAD, finite-difference Hessian to precondition DFT's steps, 4 runs (47 atoms): 34 to 42 s each on 4 vCPUs (AMD EPYC), summing to 2.5 min.", "r²SCAN single point, 14 runs (47 atoms, 1 k-point, charged cell): 18 to 22 s each on 4 vCPUs (Intel Xeon), summing to 4.7 min.", "Together these used 84 vCPU-minutes."]}}